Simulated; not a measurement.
{"material": "amorphous Ge₂₀Te₅₂S₂₈", "nominal_atomic_percent": {"Ge": 20.0, "S": 28.0, "Te": 52.0}, "how_its_cells_were_made": "A learned potential (a NEP) cooled 6 melts of about 100 atoms (starting temperature 1200 K) at 0.7 K/ps, under 0.3 GPa, and another, PET-MAD, annealed them. VASP, in r²SCAN+rVV10 without spin, then relaxed each glass's atoms and volume at 0 K. The melts were cooled under a load, which was chosen to bring six trial glasses near their measured densities. So fast a quench leaves more disorder than a real glass has, and the composition may really crystallise or unmix.", "cell": "Number 6 of 6. One cell's values scatter about the glass's.", "atoms_in_the_cell": {"Ge": 20, "S": 28, "Te": 52}, "structure": {"method": "A learned potential's quench, last relaxed in r²SCAN+rVV10 by our DFT code.", "cubic_cell_side_angstrom": 14.734, "positions_angstrom": {"Ge": [[13.2, 4.01, 7.18], [12.78, 7.72, 9.11], [4.12, 2.17, 12.98], [12.98, 14.56, 7.62], [7.45, 1.47, 10.68], [0.34, 12.45, 6.1], [2.86, 7.79, 8.46], [2.88, 10.33, 6.99], [13.3, 14.21, 0.76], [13.0, 9.53, 12.24], [1.75, 2.44, 11.19], [12.27, 4.73, 10.81], [11.7, 6.93, 5.52], [2.08, 14.25, 0.58], [0.48, 12.59, 3.19], [0.71, 5.53, 10.0], [10.67, 8.6, 14.73], [14.71, 12.53, 12.8], [6.92, 4.38, 9.18], [14.18, 14.69, 10.22]], "S": [[12.89, 13.7, 13.37], [12.01, 14.57, 9.64], [2.25, 7.05, 10.49], [0.41, 10.83, 4.55], [4.14, 9.6, 8.73], [14.29, 6.24, 8.2], [13.12, 12.37, 7.14], [14.09, 9.01, 10.36], [8.8, 3.16, 9.77], [1.69, 3.64, 9.29], [11.19, 6.6, 10.17], [0.15, 12.6, 10.6], [2.35, 3.57, 13.01], [3.52, 1.07, 11.07], [14.23, 5.29, 11.82], [11.18, 5.04, 6.5], [12.43, 7.82, 13.54], [2.47, 12.72, 2.19], [14.59, 1.45, 11.82], [2.12, 12.39, 7.45], [2.01, 13.28, 13.33], [1.25, 8.81, 7.24], [13.54, 12.24, 1.79], [0.34, 0.81, 1.09], [14.64, 10.43, 13.48], [12.46, 3.22, 9.22], [0.31, 0.51, 8.24], [0.28, 14.21, 4.7]], "Te": [[2.57, 2.49, 3.39], [6.15, 7.22, 6.18], [12.13, 1.49, 5.83], [5.72, 12.68, 9.54], [10.81, 3.46, 12.54], [9.5, 3.4, 2.93], [6.22, 12.87, 2.71], [2.24, 6.11, 0.57], [9.72, 7.48, 3.8], [4.85, 5.21, 0.97], [7.87, 5.12, 4.48], [5.93, 12.67, 13.68], [6.36, 3.41, 12.55], [4.61, 10.25, 0.58], [2.12, 8.53, 1.84], [11.34, 0.83, 1.69], [11.27, 5.42, 1.82], [14.03, 6.96, 4.36], [13.98, 4.33, 3.67], [7.76, 3.28, 0.49], [7.69, 14.28, 8.48], [12.5, 3.55, 14.68], [9.16, 6.41, 14.56], [1.04, 3.35, 5.57], [5.14, 6.76, 12.66], [11.03, 10.93, 11.41], [11.78, 9.0, 7.12], [7.94, 8.73, 9.44], [4.24, 10.04, 4.79], [4.05, 0.19, 4.89], [7.8, 7.15, 12.14], [9.88, 10.97, 13.91], [9.5, 12.28, 7.44], [8.43, 11.17, 2.46], [5.73, 12.6, 5.47], [6.4, 3.0, 6.7], [3.98, 9.24, 12.8], [4.9, 3.98, 3.51], [9.46, 1.78, 6.73], [6.79, 8.82, 1.49], [7.77, 10.25, 7.0], [3.99, 5.8, 7.14], [7.74, 0.24, 14.41], [4.18, 1.37, 7.33], [8.3, 0.53, 4.43], [3.0, 7.43, 4.21], [9.28, 0.19, 12.22], [11.35, 9.43, 2.41], [8.33, 6.48, 7.78], [4.26, 0.9, 0.58], [7.19, 11.48, 11.58], [10.36, 13.6, 3.61]]}}, "density": {"method": "The volume that VASP's r²SCAN+rVV10 gave after the learned potential's quench.", "known_error": "It was about 4% under the measured density in 32 chalcogenide glasses and films.", "g_per_cm3": 4.67}, "thermal_conductivity": {"method": "Calculated by the harmonic theory of Allen and Feldman, in r²SCAN+rVV10 without spin, by our plane-wave PAW DFT code. That relaxed the cell's atoms again at its volume, to 0.003 eV/Å, and found its force constants by perturbation theory, at 300 eV and Γ. They were interpolated to 4×4×4 wavevectors. The long-ranged forces of the Born charges are left out in this cell, and the levels there are smeared by 0.05 eV. A mode's diffusivity sums its couplings to the others by the heat flux, and we gave that sum's delta function a Gaussian's standard deviation of 0.37 meV, which is four spacings of the lower half of the modes. The modes have Bose–Einstein statistics, and the structure is frozen at every temperature. Anharmonicity, the long free paths of sound waves, any electrons' heat and a film's interfaces are left out.", "known_error": "It usually reads low, and it failed its check on changes. For about 35 chalcogenide glasses and films at room temperature, it gave a median of about 0.75 of the measured value, and 0.6 to 1.15 for eight in ten. Most bulk selenides read about 0.7, as did Ge₂Sb₂Te₅, the best-measured film, while one laboratory's films and two Te-rich glasses mostly read high. It followed the changes among bulk Ge–Ga–Se glasses, but among like tellurides it did worse than assuming none. Other temperatures are unchecked, and many such glasses soften or crystallise below 600 K.", "at_300_k_w_per_m_k": 0.143, "along_x_y_and_z_at_300_k_w_per_m_k": [0.11, 0.163, 0.156], "by_temperature_w_per_m_k": {"100 K": 0.13, "150 K": 0.137, "200 K": 0.14, "250 K": 0.142, "300 K": 0.143, "400 K": 0.144, "500 K": 0.144, "600 K": 0.145}, "notes_on_the_results": {"cautions": ["Its response to a field was very uneven, or off by over 10% by the program's estimate, so it was run again without the field."]}}, "run_times": ["r²SCAN+rVV10 relaxation, perturbation theory with a field and Allen–Feldman sums in our DFT code (100 atoms): 984 s on 16 vCPUs (AMD EPYC).", "r²SCAN+rVV10 relaxation, perturbation theory and Allen–Feldman sums in our DFT code (100 atoms): 959 s on 16 vCPUs (AMD EPYC)."]}